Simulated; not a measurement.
{"formula": "Rb3ClF2", "space_group": "Immm", "property": "Bader charges", "method": {"name": "r²SCAN+rVV10, with Bader's analysis of the density", "program": "our DFT code", "known_error": "In our tests on over 100 crystals, our DFT code's and VASP's mean charges of an element differed by 0.01 e in the median, and by about 0.3 e at most, in perchlorates, where our DFT code's match a calculation with all the electrons."}, "notes": ["A Bader charge is not an oxidation state: in a salt it's usually smaller, and in an alloy it also counts how the atoms share the space.", "Our own script averages the atoms' charges, and gives any maximum of the density on a bond between two like atoms of a non-metal or metalloid to those atoms.", "The remaining notes are on the crystal's structure and ground state.", "The gap of a halide in r²SCAN+rVV10 is typically 25 to 35% too narrow, by our tests."], "values": {"mean_charges_e": {"Rb": 0.87, "Cl": -0.85, "F": -0.88}, "mean_basin_volumes_Å3": {"Rb": 27.1, "Cl": 38.7, "F": 18.9}}, "structure": {"cell": {"a": 4.188, "b": 5.468, "c": 14.194}, "sites": [["Rb", "2a", 0, 0, 0], ["Rb", "4j", 0.5, 0, 0.3099], ["Cl", "2c", 0.5, 0.5, 0], ["F", "4i", 0, 0, 0.1883]], "relaxed_in": "r²SCAN+rVV10", "starting_structure": "a calculated one from the Alexandria database"}, "ground_state": {"method": "r²SCAN+rVV10", "program": "our DFT code", "energy_above_hull_meV_per_atom": 37, "magnetic_order": "none"}, "notes_on_the_results": {"notes": ["The basins leave out 3% of the cell, where the density is under 0.001 electrons per bohr³."]}, "run_times": {"this_property": ["Our DFT code, r²SCAN+rVV10 single point with Bader charges (6 atoms, 240 k-points): 18 s on 4 vCPUs (Intel Xeon)."]}}